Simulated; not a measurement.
{"formula": "Y5CS4", "space_group": "I4/mmm", "property": "Bader charges", "method": {"name": "r²SCAN, with Bader's analysis of the density", "program": "our DFT code", "known_error": "In our tests on over 100 crystals, our DFT code's and VASP's mean charges of an element differed by 0.01 e in the median, and by about 0.3 e at most, in perchlorates, where our DFT code's match a calculation with all the electrons."}, "notes": ["Sites are numbered by element in the order of the structure's list, and are given only where an element's atoms differ by 0.05 e or more.", "A Bader charge is not an oxidation state: in a salt it's usually smaller, and in an alloy it also counts how the atoms share the space.", "Our own script averages the atoms' charges, and gives any maximum of the density on a bond between two like atoms of a non-metal or metalloid to those atoms.", "Electrons between the atoms, as in an electride, count as an atom's unless the density has a maximum there."], "structure": {"cell": {"a": 3.857, "c": 27.425}, "sites": [["Y", "2a", 0, 0, 0], ["Y", "4e", 0, 0, 0.2027], ["Y", "4e", 0, 0, 0.4129], ["C", "2b", 0, 0, 0.5], ["S", "4e", 0, 0, 0.1003], ["S", "4e", 0, 0, 0.3044]], "relaxed_in": "r²SCAN", "starting_structure": "a calculated one from the Alexandria database"}, "values": {"mean_charges_e": {"Y": 1.77, "C": -2.29, "S": -1.64}, "charges_of_unlike_sites_e": {"Y1": 1.82, "Y2": 1.74, "Y3": 1.78, "S1": -1.6, "S2": -1.68}, "mean_basin_volumes_Å3": {"Y": 15.0, "C": 22.6, "S": 26.6}}, "ground_state": {"method": "r²SCAN", "program": "our DFT code", "energy_above_hull_meV_per_atom": 72, "magnetic_order": "none"}, "run_times": {"this_property": ["Our DFT code, r²SCAN single point with Bader charges (10 atoms, 484 k-points): 17 s on 4 vCPUs (AMD EPYC)."]}}